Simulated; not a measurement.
{"formula": "CuScO2", "space_group": "R-3m", "property": "surface energy and band edges", "of": {"face": "(0 1 -1 5)", "termination": "half a plane of ScO2, with Cu at 1.08 Å beneath it as cut"}, "method": {"name": "r²SCAN on a slab, with HSE06 for the band edges that are marked so", "program": "dft", "known_error": "In our tests on ten faces, ionisation energies were on average 0.4 eV off in HSE06 and 0.8 in r²SCAN, and up to 1.1 and 1.7 too low (MgO), and seven faces' affinities 0.3 and 0.4 eV off on average, and up to 0.9 and 1.2; the surface energy is untested."}, "notes": ["The band edges are the crystal's own, and leave out the face's states in the gap.", "The cut leaves half of one plane on each side, and a face that ends in a whole plane can have very different values.", "The cut breaks 8.5 Sc–O (2.12 Å) and 4.2 Cu–O (1.82 Å) bonds per nm², for the two new faces together.", "The slab is bare and stoichiometric. A learned potential (PET-OMat) chose its cut and starting positions, from which r²SCAN relaxed it, with its middle held. A reconstruction may have been missed.", "The remaining notes are on the crystal's structure and ground state.", "r²SCAN binds monovalent Cu in oxides too weakly against divalent Cu and the metal, by about 0.1 eV for each Cu atom in our test against measurement. So it makes Cu₂O unstable against CuO and Cu, though the real one is stable.", "r²SCAN puts Cu's and Ag's filled d levels too high, so such a compound's gap is typically 0.8 to 1.5 eV too narrow, and can close."], "values": {"surface_energy_J_per_m2": 1.29, "ionisation_energy_eV": 5.3, "electron_affinity_eV": 2.84, "ionisation_energy_hse06_eV": 6.01, "electron_affinity_hse06_eV": 2.41, "gap_at_face_eV": 1.03, "filled_surface_states_above_valence_top_eV": 0.47, "empty_surface_states_below_conduction_bottom_eV": 0.96, "tensile_surface_stress_averaged_over_directions_N_per_m": 0.9, "outer_atoms_move_out_from_slab_middle_A": {"O": {"least": -0.18, "greatest": -0.05}, "Sc": -0.21}}, "structure": {"cell": {"a": 3.216, "c": 17.031}, "sites": [["Cu", "3a", 0, 0, 0], ["Sc", "3b", 0, 0, 0.5], ["O", "6c", 0, 0, 0.107]], "relaxed_in": "r²SCAN", "starting_structure": "a measured one from the Crystallography Open Database", "slab": {"atoms": 80, "thickness_A": 21.6, "surface_cell": {"a": 3.22, "b": 14.67, "gamma": 90.0}}}, "ground_state": {"method": "r²SCAN", "program": "dft", "energy_above_hull_meV_per_atom": 12, "magnetic_order": "none"}, "notes_on_the_results": {"notes": ["Another cut of this face gives 1.25 J/m²."]}, "run_times": {"this_property": ["The learned potential PET-OMat, first guess at the structure, which DFT may not use (4 atoms): 9 s on 4 vCPUs (AMD EPYC).", "The learned potential PET-OMat, screening and relaxations of candidate slabs, 3 runs (at most 128 atoms): from 27 s (1 face) to 2.0 min (12 faces) on 16 vCPUs (Intel Xeon), summing to 3.3 min.", "r²SCAN relaxation in a fixed cell, 8 runs (cell with vacuum): from 22 s (28 atoms, 9 k-points, 4 steps) to 5.8 min (56 atoms, 10 k-points, 6 steps) on 16 vCPUs, summing to 22 min.", "r²SCAN single point, 9 runs: from 7 s (4 atoms, 240 k-points) to 2.3 min (56 atoms, 4 k-points, cell with vacuum) on 4 vCPUs, summing to 6.9 min.", "r²SCAN single point, 7 runs (cell with vacuum): from 17 s (56 atoms, 4 k-points) to 2.6 min (80 atoms, 12 k-points) on 16 vCPUs, summing to 8.4 min.", "r²SCAN single point with band energies, 4 runs (cell with vacuum): from 61 s (32 atoms, 28 k-points, bands at 37 k-points) to 4.1 min (80 atoms, 12 k-points, bands at 20 k-points) on 16 vCPUs, summing to 11 min.", "r²SCAN single point with band energies (4 atoms, 196 k-points, bands at 1 k-point): 3 s on 4 vCPUs (Intel Xeon).", "HSE06 single point with band energies, 2 runs (4 atoms, 196 k-points): 11 s (bands at 1 k-point) and 16 s (bands at 3 k-points) on 16 vCPUs.", "HSE06 single point, 4 runs (cell with vacuum): from 2.0 min (24 atoms, 12 k-points) to 12 min (56 atoms, 4 k-points) on 16 vCPUs, summing to 28 min.", "Together these used 20 vCPU-hours.", "These runs were for 4 cuts of its faces together."]}}